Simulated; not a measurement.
{"formula": "C24H32N4O6", "space_group": "P-1", "property": "Bader charges", "method": {"name": "r²SCAN+rVV10, with Bader's analysis of the density", "program": "our DFT code", "known_error": "In our tests on over 100 crystals, our DFT code's and VASP's mean charges of an element differed by 0.01 e in the median, and by about 0.3 e at most, in perchlorates, where our DFT code's match a calculation with all the electrons."}, "notes": ["Sites are numbered by element in the order of the structure's list, and are given only where an element's atoms differ by 0.05 e or more.", "A Bader charge is not an oxidation state: in a salt it's usually smaller, and in an alloy it also counts how the atoms share the space.", "Our own script averages the atoms' charges, and gives any maximum of the density on a bond between two like atoms of a non-metal or metalloid to those atoms.", "The remaining notes are on the crystal's structure and ground state.", "In a crystal of molecules, the gap in r²SCAN+rVV10 was typically 35 to 45% narrower than by G₀W₀ in our tests."], "structure": {"cell": {"a": 5.093, "b": 5.142, "c": 20.908, "alpha": 97.24, "beta": 94.67, "gamma": 90.56}, "sites": [["C", "2i", 0.0094, 0.1205, 0.2841], ["C", "2i", 0.036, 0.4227, 0.5281], ["C", "2i", 0.0423, 0.7242, 0.7651], ["C", "2i", 0.2025, 0.7252, 0.455], ["C", "2i", 0.2191, 0.1023, 0.0778], ["C", "2i", 0.2411, 0.1665, 0.3243], ["C", "2i", 0.2588, 0.9339, 0.1314], ["C", "2i", 0.3242, 0.0045, 0.3767], ["C", "2i", 0.3425, 0.5149, 0.264], ["C", "2i", 0.3879, 0.4129, 0.0073], ["C", "2i", 0.4109, 0.3675, 0.3135], ["C", "2i", 0.4498, 0.2761, 0.0673], ["H", "2i", 0.0589, 0.076, 0.607], ["H", "2i", 0.0458, 0.2215, 0.0874], ["H", "2i", 0.0844, 0.6553, 0.1675], ["H", "2i", 0.1283, 0.0363, 0.711], ["H", "2i", 0.1157, 0.5569, 0.5703], ["H", "2i", 0.1603, -0.0298, 0.0336], ["H", "2i", 0.1921, 0.2848, 0.5158], ["H", "2i", 0.2178, 0.7621, 0.7982], ["H", "2i", 0.2113, 0.5301, 0.014], ["H", "2i", 0.2919, 0.8482, 0.4981], ["H", "2i", 0.3353, 0.2668, 0.9652], ["H", "2i", 0.3536, 0.588, 0.4387], ["H", "2i", 0.3747, 0.8432, 0.9382], ["H", "2i", 0.4063, 0.5932, 0.6565], ["H", "2i", 0.4672, 0.6737, 0.2532], ["H", "2i", 0.5037, 0.5783, 0.8902], ["O", "2i", 0.06, 0.7648, 0.13], ["O", "2i", 0.4387, 0.0178, 0.6064], ["O", "2i", 0.4479, 0.9507, 0.1716], ["N", "2i", 0.1203, 0.4702, 0.2255], ["N", "2i", 0.1343, 0.8864, 0.4039]], "relaxed_in": "r²SCAN+rVV10", "starting_structure": "a measured one from the Crystallography Open Database"}, "values": {"mean_charges_e": {"C": 0.39, "H": 0.11, "O": -1.25, "N": -1.32}, "charges_of_unlike_sites_e": {"C1": -0.02, "C2": 0.03, "C3": 0.55, "C4": 0.36, "C5": 0.0, "C6": -0.04, "C7": 1.66, "C8": 1.52, "C9": 0.54, "C10": 0.02, "C11": -0.01, "C12": 0.04, "H1": 0.49, "H2": 0.04, "H3": 0.63, "H4": 0.08, "H5": 0.01, "H6": 0.03, "H7": 0.02, "H8": 0.14, "H9": -0.01, "H10": 0.06, "H11": 0.01, "H12": 0.03, "H13": -0.01, "H14": 0.08, "H15": 0.11, "H16": 0.01}, "mean_basin_volumes_Å3": {"C": 8.3, "H": 5.6, "O": 17.2, "N": 14.1}}, "ground_state": {"method": "r²SCAN+rVV10", "program": "our DFT code", "energy_above_hull_meV_per_atom": 136, "magnetic_order": "none"}, "run_times": {"this_property": ["Our DFT code, r²SCAN+rVV10 single point with Bader charges (66 atoms, 80 k-points): 41 s on 16 vCPUs (AMD EPYC)."]}}